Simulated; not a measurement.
{"formula": "Cs3Ag3As2", "space_group": "R-3m", "property": "relaxed structure and formation energy", "method": {"name": "r²SCAN+rVV10", "program": "dft"}, "notes": ["A learned potential took the relaxation's first steps, and DFT finished it. No distortion of lower symmetry was looked for, except any that an order of spins or orbitals brings, so the crystal may be unstable against one.", "The hull is built from a list of measured and predicted phases of these elements, in the same method. Most of those were relaxed by a learned potential and then loosely by DFT, which in a few left the potential's cell as it was.", "In our tests the cohesive energies of 22 transition metals missed by 0.4 eV per atom on average, and a compound carries its elements' errors in proportion.", "A label such as Cs1 counts that element's sites, in the structure's order.", "The formation energy is relative to bcc Cs, fcc Ag and grey As.", "Our list of phases has no other structure of this formula, so none was compared.", "The gap in r²SCAN+rVV10 is typically 20 to 30% too narrow, by our tests."], "values": {"formation_energy_eV_per_atom": -0.444, "energy_above_hull_meV_per_atom": 0, "cohesive_energy_eV_per_atom": 2.69, "band_gap_eV": 1.63, "gap_is_direct": false, "least_direct_gap_eV": 1.77, "density_g_per_cm3": 5.63, "volume_Å3_per_atom": 32.14, "magnetic_order": "none", "dimensions_of_bonding": 3, "is_polar": false, "nearest_neighbours_Å": {"Ag–As": 2.54, "Cs–As": 3.58, "Cs–Cs": 3.98}, "neighbours": {"Cs1": "6 Cs at 4.04 Å, 6 Ag at 4.10 Å and 6 As at 4.14 Å [CsAs₆ octahedron, angles 80 to 100°]", "Cs2": "4 As (1 at 3.58 and 3 at 3.68 Å), 6 Ag at 3.75 Å and 4 Cs (1 at 3.98 and 3 at 4.04 Å)", "Ag": "2 As at 2.54 Å (180° apart), 4 Ag at 3.18 Å and 6 Cs (4 at 3.75 and 2 at 4.10 Å)", "As": "3 Ag at 2.54 Å and 7 Cs (1 at 3.58, 3 at 3.68 and 3 at 4.14 Å)"}, "lowest_mixture_of_other_formulas": [{"formula": "Cs2AgAs", "space_group": "Cmcm", "share_of_atoms": 0.5, "formation_energy_eV_per_atom": -0.496, "structure_is_by_analogy": true}, {"formula": "CsAs", "space_group": "P2_12_12_1", "share_of_atoms": 0.25, "formation_energy_eV_per_atom": -0.621, "structure_is_by_analogy": true}, {"formula": "Ag", "share_of_atoms": 0.25}], "energy_above_that_mixture_meV_per_atom": -41}, "structure": {"cell": {"a": 6.367, "c": 21.972}, "sites": [["Cs", "3a", 0, 0, 0], ["Cs", "6c", 0, 0, 0.4094], ["Ag", "9d", 0.5, 0, 0.5], ["As", "6c", 0, 0, 0.2463]], "relaxed_in": "r²SCAN+rVV10", "before_relaxation": {"source": "a calculated one, made by putting other elements into a structure from the Materials Project or the Crystallography Open Database and relaxing it with the learned potential PET-OMat", "space_group": "R-3m", "cell": {"a": 6.69, "c": 21.832}, "sites": [["Cs", "3a", 0, 0, 0], ["Cs", "6c", 0, 0, 0.409], ["Ag", "9d", 0.5, 0, 0.5], ["As", "6c", 0, 0, 0.2433]]}}, "notes_on_the_results": {"notes": ["The CsAs in the mixture lies 23 meV per atom below a measured form, which is in space group P-62m (COD 7222736).", "The relaxed crystal is itself among the listed phases, one built by analogy with a form of K₃Ag₃As₂.", "No moments survive from a start with parallel spins.", "The band gap is indirect, from a point near k = (0.15, 0.42, 1) to the zone-boundary point k = (0, 0, 1.5). The least direct gap lies at the zone-boundary point k = (0, 0.5, 1). Here k is in the reciprocal axes of the conventional cell."], "on_the_method": {"known_error": "On compounds with a large volume per atom in our tests, it missed measured formation enthalpies by 0.06 eV per atom and volumes by 1.7% on average. Its competing phases and elements may have used any of our builds. Put on one zero, their energies agreed within 0.13 meV per atom in nine of ten, but about one magnetic run in fifty ended in another state."}}, "run_times": {"relaxation_and_ground_state": ["r²SCAN+rVV10 single point, 2 runs (8 atoms): 17 s (36 k-points, spin-polarised) and 21 s (196 k-points) on 4 vCPUs (Intel Xeon).", "r²SCAN+rVV10 relaxation (8 atoms, 36 k-points, 5 steps): 12 s on 4 vCPUs (Intel Xeon).", "r²SCAN+rVV10 single point with band energies, 2 runs (8 atoms, 50 k-points): 14 s (bands at 35 k-points) and 19 s (bands at 49 k-points) on 4 vCPUs (Intel Xeon).", "Together these used 5.5 vCPU-minutes."]}}